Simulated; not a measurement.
{"formula": "MgZn5Ga8", "space_group": "I-4", "property": "electric field gradients and quadrupole couplings", "method": {"name": "r²SCAN", "program": "dft", "known_error": "In our tests on 74 crystals, 83 quadrupole couplings of various elements lay typically 10% from the measured ones, and within 25% four times in five, though small ones can be far off."}, "notes": ["The gradients are for atoms at rest. Vzz is the tensor's principal value of largest size. A coupling is the size of eQVzz/h, for the isotope's tabulated quadrupole moment Q (Stone, IAEA, INDC(NDS)-0833, 2021). A site's number counts its element's sites in the structure's order."], "caution": "Some of these results are doubtful; see the notes after them.", "values": {"sites": {"Mg": {"Vzz_1e21_V_per_m2": -0.84, "asymmetry": 0.0, "isotope": "25Mg", "quadrupole_coupling_size_MHz": 4.05, "highest_NQR_line_MHz": 1.22}, "Zn1": {"Vzz_1e21_V_per_m2": 0.65, "asymmetry": 0.0, "isotope": "67Zn", "quadrupole_coupling_size_MHz": 1.91, "highest_NQR_line_MHz": 0.573}, "Zn2": {"Vzz_1e21_V_per_m2": 4.48, "asymmetry": 0.33, "isotope": "67Zn", "quadrupole_coupling_size_MHz": 13.2, "highest_NQR_line_MHz": 3.89}, "Ga1": {"Vzz_1e21_V_per_m2": 4.36, "asymmetry": 0.57, "Vzz_axis": "at 83° to its shortest bond (to Ga)", "isotope": "69Ga", "quadrupole_coupling_size_MHz": 18.0, "highest_NQR_line_MHz": 9.48}, "Ga2": {"Vzz_1e21_V_per_m2": -3.43, "asymmetry": 0.74, "Vzz_axis": "at 21° to its shortest bond (to Zn)", "isotope": "69Ga", "quadrupole_coupling_size_MHz": 14.2, "highest_NQR_line_MHz": 7.7}}}, "structure": {"cell": {"a": 8.376, "c": 6.979}, "sites": [["Mg", "2a", 0, 0, 0], ["Zn", "2c", 0, 0.5, 0.25], ["Zn", "8g", 0.1056, 0.3441, 0.8544], ["Ga", "8g", 0.0581, 0.8276, 0.3498], ["Ga", "8g", 0.1631, 0.6786, 0.0136]], "relaxed_in": "r²SCAN", "starting_structure": "a calculated one from the Alexandria database"}, "ground_state": {"method": "r²SCAN", "program": "dft", "energy_above_hull_meV_per_atom": 67, "magnetic_order": "none"}, "notes_on_the_results": {"notes": ["By Löwdin's projections, Ga1's p orbital along the axis of Vzz holds 0.64 electrons, and the two across it 0.78 each on average; Ga2's p orbital along the axis of Vzz holds 1.04 electrons, and the two across it 0.93 each on average. These counts move charge from anions to cations, so they compare only between sites with like neighbours, and to about 0.03 electron. In our tests an imbalance of under 0.2 electron followed the gradient poorly.", "At Mg, Zn1 and Zn2, a coarser mesh of k-points may change the gradient by up to a quarter, or by 0.04 × 10²¹ V/m² where it is small."]}, "run_times": {"this_property": ["r²SCAN single point with electric field gradients, 2 runs (14 atoms): 18 s (7×7×7 k-mesh) and 28 s (768 k-points) on 16 vCPUs (AMD EPYC).", "r²SCAN single point (14 atoms, 7×7×7 k-mesh): 21 s on 16 vCPUs (AMD EPYC).", "Together these used 18 vCPU-minutes."]}}